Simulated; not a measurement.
{"formula": "Ti3Al", "space_group": "Pm-3n", "property": "a calculation that gave no result", "of": {"calculation": "the spins' linear response", "settings": {"transition": "Curie", "functional": "r2SCAN"}}, "method": {"name": "the spins' linear response, for the crystal as relaxed in r²SCAN", "program": "dft"}, "notes": ["The remaining notes are on the crystal's structure and ground state.", "r²SCAN can give a metal moments that are too large, or that the real one lacks, and can choose the wrong order."], "caution": "The crystal's structure or ground state is in some doubt; see the notes after the results.", "structure": {"cell": {"a": 5.123}, "sites": [["Ti", "6c", 0.25, 0, 0.5], ["Al", "2a", 0, 0, 0]], "relaxed_in": "r²SCAN", "starting_structure": "a calculated one from the Alexandria database"}, "ground_state": {"method": "r²SCAN", "program": "dft", "energy_above_hull_meV_per_atom": 66, "magnetic_order": "ferromagnetic", "kind_of_order_is_decided_in_this_method": false}, "notes_on_the_results": {"notes": ["The calculation in r²SCAN gave no ordering temperature. The response couldn't be completed, as happens where a moment dies on the finer mesh or the state is unstable, so there are no values.", "The remaining notes are on the crystal's structure and ground state.", "The crystal lies 66 meV per atom above another structure of this formula, one from the Materials Project in space group P6_3/mmc.", "The magnetic order is undecided, since the runs disagree on how the lowest states rank.", "In its magnetic order, a distortion shifts atoms by up to 0.01 Å, which is averaged out in the structure that is given."]}, "run_times": {"this_calculation": ["r²SCAN single point (16 atoms, 54 k-points, spin-polarised, light settings): 18 s on 4 vCPUs (AMD EPYC).", "r²SCAN single point with exchange couplings, stopped by an error (16 atoms, 432 k-points, spin-polarised): 46 min on 16 vCPUs (AMD EPYC).", "Together these used 12 vCPU-hours."]}}